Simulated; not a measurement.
{"formula": "La2Pt4In3", "space_group": "Cmce", "property": "plasma frequency and Fermi velocity", "method": {"name": "r²SCAN", "program": "The DFT code and BoltzTraP2 26.3.1", "known_error": "In our tests on 28 metals, its plasma frequencies missed the measured ones by 13% in the median and were mostly too high, most of all in the magnets Fe and FeSn, at 1.7 and 2.6 times the measured."}, "notes": ["BoltzTraP2 interpolated the bands from 1670 irreducible k-points. The sums over the Fermi surface are at 300 K, without spin–orbit coupling. The plasma frequency is Drude's, unscreened. All electrons are taken to have one mean free path λ, which isn't calculated. Correlations that make electrons heavier are left out."], "values": {"plasma_frequency_eV": 3.04, "rms_fermi_velocity_1e5_m_per_s": 3.91, "resistivity_times_mean_free_path_1e-16_ohm_m2": 22.2, "lowest_plasma_frequency_eV": 2.84, "highest_plasma_frequency_eV": 3.2, "resistivity_times_mean_free_path_along_best_axis_1e-16_ohm_m2": 19.3, "resistivity_times_mean_free_path_along_worst_axis_1e-16_ohm_m2": 25.8}, "structure": {"cell": {"a": 6.028, "b": 17.013, "c": 7.564}, "sites": [["La", "8f", 0, 0.1032, 0.4137], ["Pt", "8e", 0.25, 0.4291, 0.25], ["Pt", "8f", 0, 0.1675, 0.0261], ["In", "4a", 0, 0, 0], ["In", "8e", 0.25, 0.265, 0.25]], "relaxed_in": "r²SCAN", "starting_structure": "a calculated one from the Alexandria database"}, "ground_state": {"method": "r²SCAN", "program": "dft", "energy_above_hull_meV_per_atom": 31, "magnetic_order": "none"}, "notes_on_the_results": {"notes": ["The plasma frequency is 3.20 eV along c, 3.07 along a and 2.84 along b, with a root mean square of 3.04. On their own k-mesh, these sums have 0.50 states per eV and atom at the Fermi level.", "The resistivity times λ is 19.3 × 10⁻¹⁶ Ω m² along c, 22.4 along a and 25.8 along b, with a harmonic mean of 22.2."]}, "run_times": {"this_property": ["r²SCAN single point with band energies, 10 runs (18 atoms, 144 k-points): from 21 s (bands at 42 k-points) to 74 s (bands at 835 k-points) on 16 vCPUs, summing to 8.3 min.", "BoltzTraP2, band interpolation and Boltzmann transport, 5 runs (18 atoms): from 2 s (6 bands, 42 irreducible k-points) to 14 s (7 bands, 1,670 irreducible k-points) on 4 vCPUs (AMD EPYC), summing to 25 s.", "Together these used 2.2 vCPU-hours."]}}